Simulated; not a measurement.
{"formula": "Zr4InGe7", "space_group": "I-4m2", "property": "plasma frequency and Fermi velocity", "method": {"name": "r²SCAN", "program": "The DFT code and BoltzTraP2 26.3.1", "known_error": "In our tests on 28 metals, its plasma frequencies missed the measured ones by 13% in the median and were mostly too high, most of all in the magnets Fe and FeSn, at 1.7 and 2.6 times the measured."}, "notes": ["BoltzTraP2 interpolated the bands from 572 irreducible k-points. The sums over the Fermi surface are at 300 K, without spin–orbit coupling. The plasma frequency is Drude's, unscreened. All electrons are taken to have one mean free path λ, which isn't calculated. Correlations that make electrons heavier are left out."], "values": {"plasma_frequency_eV": 2.75, "rms_fermi_velocity_1e5_m_per_s": 5.29, "resistivity_times_mean_free_path_1e-16_ohm_m2": 36.0, "lowest_plasma_frequency_eV": 1.87, "highest_plasma_frequency_eV": 3.1, "resistivity_times_mean_free_path_along_best_axis_1e-16_ohm_m2": 28.5, "resistivity_times_mean_free_path_along_worst_axis_1e-16_ohm_m2": 75.4}, "structure": {"cell": {"a": 3.839, "c": 30.437}, "sites": [["Zr", "4e", 0, 0, 0.1787], ["Zr", "4f", 0, 0.5, 0.0768], ["In", "2a", 0, 0, 0], ["Ge", "2b", 0, 0, 0.5], ["Ge", "2c", 0, 0.5, 0.25], ["Ge", "2d", 0, 0.5, 0.75], ["Ge", "4e", 0, 0, 0.3452], ["Ge", "4f", 0, 0.5, 0.5953]], "relaxed_in": "r²SCAN", "starting_structure": "a calculated one, made by putting other elements into a structure from the Materials Project or the Crystallography Open Database and relaxing it with the learned potential PET-OMat"}, "ground_state": {"method": "r²SCAN", "program": "dft", "energy_above_hull_meV_per_atom": 21, "magnetic_order": "none"}, "notes_on_the_results": {"notes": ["The plasma frequency is 3.10 eV in the ab plane and 1.87 along c, with a root mean square of 2.75. On their own k-mesh, these sums have 0.19 states per eV and atom at the Fermi level.", "The resistivity times λ is 28.5 × 10⁻¹⁶ Ω m² in the ab plane and 75.4 along c, with a harmonic mean of 36.0."]}, "run_times": {"this_property": ["r²SCAN single point with band energies (12 atoms, 200 k-points, bands at 45 k-points): 27 s on 4 vCPUs (AMD EPYC).", "r²SCAN single point with band energies, 6 runs (12 atoms, 200 k-points): from 16 s (bands at 119 k-points) to 40 s (bands at 320 k-points) on 16 vCPUs (AMD EPYC), summing to 3.2 min.", "BoltzTraP2, band interpolation and Boltzmann transport, 4 runs (12 atoms): from 3 s (4 bands, 45 irreducible k-points) to 4 s (5 bands, 572 irreducible k-points) on 4 vCPUs (AMD EPYC), summing to 15 s.", "Together these used 55 vCPU-minutes."]}}